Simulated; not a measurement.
{"formula": "Y3Ir", "space_group": "Cmcm", "property": "electric field gradients and quadrupole couplings", "method": {"name": "r²SCAN", "program": "dft", "known_error": "These runs use the DFT code's usual PAW data, as the ground state did."}, "notes": ["The gradients are for atoms at rest. Vzz is the tensor's principal value of largest size. A coupling is the size of eQVzz/h, for the isotope's tabulated quadrupole moment Q (Stone, IAEA, INDC(NDS)-0833, 2021). A site's number counts its element's sites in the structure's order.", "Spin–orbit coupling is left out, which can move the gradients at and beside Ir. In our tests it moved some heavy elements' by next to nothing, and Bi's in Bi₂Se₃ by over half.", "The gradients are those of the magnetic state, whose order, uneven filling of the orbitals or slight distortion can give a site a gradient or an asymmetry that the structure's symmetry forbids. Where it makes a site's atoms differ, the largest is given. An NQR line leaves out the hyperfine field of that order, which would split it."], "caution": "Some of these results are doubtful; see the notes after them.", "structure": {"cell": {"a": 3.86, "b": 12.34, "c": 9.174}, "sites": [["Y", "4c", 0, 0.0764, 0.25], ["Y", "8f", 0, 0.3564, 0.0678], ["Ir", "4c", 0, 0.7446, 0.25]], "relaxed_in": "r²SCAN", "starting_structure": "a calculated one from the Alexandria database"}, "values": {"sites": {"Y1": {"Vzz_1e21_V_per_m2": 6.06, "asymmetry": 0.67}, "Y2": {"Vzz_1e21_V_per_m2": 1.95, "asymmetry": 0.07}, "Ir": {"Vzz_1e21_V_per_m2": 22.2, "asymmetry": 0.42, "Vzz_axis": "along a", "isotope": "191Ir", "quadrupole_coupling_size_MHz": 438, "highest_NQR_line_MHz": 225}}}, "ground_state": {"method": "r²SCAN", "program": "dft", "energy_above_hull_meV_per_atom": 38, "magnetic_order": "ferromagnetic", "kind_of_order_is_decided_in_this_method": false}, "notes_on_the_results": {"notes": ["The gradient at Ir is less sure than the known error says.", "At Y1 and Y2, a coarser mesh of k-points may change the gradient by up to a quarter, or by 0.04 × 10²¹ V/m² where it is small.", "The remaining notes are on the crystal's structure and ground state.", "Another structure of this formula, one from the Materials Project in space group Pnma, lies 36 meV per atom below the crystal.", "The magnetic order is undecided, since the lowest states are too close to rank with confidence. DFT often gives a metal weak moments that the real one lacks, so this one's may not be real."]}, "run_times": {"this_property": ["r²SCAN single point with electric field gradients (8 atoms, 1,764 k-points, spin-polarised): 6.2 min on 16 vCPUs (Intel Xeon).", "r²SCAN single point with electric field gradients on a coarser k-mesh as a check (8 atoms, 864 k-points, spin-polarised): 4.9 min on 4 vCPUs (Intel Xeon).", "Together these used 2.0 vCPU-hours."]}}